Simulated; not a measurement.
{"material": "amorphous Sn₃₈Zn₃₃Ga₂₉ oxide", "family": "amorphous oxide semiconductors", "design": {"base": "Zn", "second": "Ga", "second_percent": 29, "third": "Sn", "third_percent": 38, "fourth": null, "fourth_percent": 0}, "nominal_atomic_percent": {"Ga": 11.49, "O": 60.4, "Sn": 15.05, "Zn": 13.07}, "method": "One cell of this glass, which learned potentials quenched from the melt and DFT then relaxed. One cell's values scatter about the glass's. Springs kept the hot anions from pairing. So fast a quench leaves more disorder than a real glass has, and the composition may really crystallise or unmix. VASP then calculated the cells in r²SCAN+rVV10 at one k-point, without spin. A cell counts as relaxed if no force is over 0.15 eV/Å. A learned potential proposes how the ions follow a strain or a field, and directions in which it slides are pinned. That can leave one cell's modulus a fifth too high. The moduli are Voigt's averages, an upper bound. Neighbours are counted within 1.32 times the cation's usual distance to its three nearest anions, and their means are over the cations. The mean bond length averages each kind of bond's median. The formation energy is from the elements' crystals and molecules, whose runs had their own cutoff and k-meshes, with no correction. The electrons' responses are plain r²SCAN's. ε∞ is from our DFT code, by perturbation theory on a 3×3×3 mesh, with the cells as VASP had relaxed them. The ions' part of κ is VASP's, with Born charges from a finite field at one k-point. The spectrum is VASP's, of independent electrons on a 3×3×3 mesh, with the empty bands raised by HSE06's shift. Tauc's line is fitted where α is 30,000 to 200,000 per cm, and no gap is given where it ends well below the cells' lowest transitions. The index is at 633 nm, from our DFT code's ε∞, with that spectrum's dispersion.", "check_against_measurements": {"summary": "Against measurements on dense films and bulk glasses of oxides and oxynitrides, this method's mean error, and its root-mean-square error in a change, were: density 1% low and 5% (45 cases); Young's modulus 18% low and 21% (29 cases); index 1% high and 3% (34 cases); dielectric constant κ 3% low and 37% (76 cases); Tauc gap 13% low and 23% (31 cases, and 1 with no value). Over amorphous materials of all sorts, they were 1% high and 2% for 50 bond lengths, and 1% high and 13% for 53 coordination numbers. No formation energy or thermal conductivity was compared. Those cases had ε∞ from VASP's finite field at one k-point, so the index and κ with our DFT code's ε∞ haven't been compared with measurements.", "properties": {"density": {"bar": "met", "least_change_taken_as_resolved": "12%"}, "Young's modulus": {"bar": "missed, with an error in a change of 21% (23% among films), against a bar of 11% and 64% for predicting no change", "least_change_taken_as_resolved": "26%"}, "refractive index": {"bar": "missed, with an error in a change of 4.1% among films, against a bar of 3.5% and 19% for predicting no change", "least_change_taken_as_resolved": "7%"}, "dielectric constant κ": {"bar": "missed, with an error in a change of 37% (45% among films), against a bar of 15% and 90% for predicting no change", "least_change_taken_as_resolved": "57%"}, "mean bond length": {"bar": "missed, with an error in a change of 2.7% among films, against a bar of 2% and 22% for predicting no change", "least_change_taken_as_resolved": "4%"}, "mean coordination number": {"bar": "missed, with an error in a change of 13% (15% among films), against a bar of 10% and 69% for predicting no change", "least_change_taken_as_resolved": "17%"}}}, "atoms_in_the_cell": {"Ga": 12, "O": 61, "Sn": 15, "Zn": 13}, "density_g_per_cm3": 5.875, "youngs_modulus_gpa": 108.575, "mean_coordination": 5.025, "mean_bond_length_angstrom": 2.0, "formation_energy_ev_per_atom": -1.772, "static_dielectric_constant": 13.163, "refractive_index": 2.042, "bulk_modulus_gpa": 101.517, "shear_modulus_gpa": 41.072, "electronic_dielectric_constant": 3.993, "hse06_gap_between_levels_at_gamma_ev": 2.386, "failures": [], "structure_from_the_learned_potential": {"cubic_cell_side_angstrom": 10.832, "positions_angstrom": {"Ga": [[3.137, 7.765, 4.675], [3.55, 1.923, 3.145], [0.382, 0.221, 7.597], [9.199, 10.572, 4.995], [6.89, 9.313, 1.442], [6.406, 7.063, 4.045], [10.364, 4.074, 6.632], [4.108, 5.236, 4.102], [3.989, 1.874, 8.718], [1.141, 2.718, 8.797], [10.117, 9.484, 2.575], [5.206, 6.931, 10.09]], "O": [[2.967, 8.771, 8.377], [9.126, 5.587, 6.838], [1.056, 1.898, 7.038], [1.154, 4.287, 5.845], [3.761, 7.792, 0.275], [8.437, 3.095, 2.471], [0.584, 2.85, 0.073], [7.938, 3.073, 7.605], [6.851, 0.518, 7.459], [7.544, 0.519, 4.616], [6.154, 8.626, 3.02], [7.346, 0.416, 1.738], [5.78, 8.055, 8.65], [7.649, 5.56, 4.414], [4.533, 0.004, 8.746], [8.615, 4.944, 9.867], [3.645, 3.774, 2.919], [4.197, 1.711, 6.794], [3.368, 4.297, 0.308], [5.43, 2.501, 9.674], [0.986, 6.556, 8.663], [3.004, 9.321, 3.68], [9.555, 0.301, 6.706], [3.878, 4.352, 5.692], [2.713, 6.351, 3.495], [5.095, 0.997, 3.621], [0.482, 4.311, 2.934], [10.126, 8.25, 6.898], [2.597, 10.169, 0.654], [5.591, 10.229, 0.227], [10.627, 0.044, 3.778], [9.134, 8.881, 4.186], [10.258, 6.252, 4.233], [6.189, 5.128, 7.374], [8.014, 2.229, 10.095], [3.985, 6.052, 9.029], [7.204, 7.753, 5.698], [1.142, 5.675, 0.605], [0.371, 9.634, 8.94], [10.557, 10.652, 0.828], [4.967, 10.033, 5.783], [2.313, 1.91, 1.763], [5.483, 5.647, 2.858], [8.765, 8.946, 1.309], [2.467, 1.567, 4.564], [4.795, 6.942, 5.112], [2.902, 3.432, 8.168], [2.285, 1.322, 9.49], [1.599, 10.079, 6.491], [10.651, 3.956, 8.458], [9.258, 3.5, 5.224], [5.832, 2.592, 1.587], [10.406, 1.294, 9.035], [6.588, 7.714, 0.41], [9.317, 7.496, 9.929], [6.165, 5.279, 10.722], [9.061, 5.913, 1.873], [1.951, 7.281, 5.931], [8.093, 10.41, 9.505], [6.403, 2.861, 4.975], [0.654, 8.313, 2.204]], "Sn": [[2.563, 2.855, 6.11], [1.323, 0.866, 0.359], [9.142, 7.293, 5.531], [5.854, 1.019, 5.818], [6.461, 1.264, 0.1], [3.809, 9.522, 10.055], [7.066, 1.87, 3.163], [1.739, 3.946, 1.446], [1.182, 8.177, 7.575], [8.065, 6.416, 0.266], [9.334, 4.562, 3.431], [5.026, 4.404, 1.333], [9.671, 9.434, 10.275], [8.531, 1.262, 8.27], [7.488, 4.282, 6.056]], "Zn": [[9.628, 3.35, 10.331], [1.244, 5.754, 4.65], [4.146, 4.947, 7.547], [6.464, 9.782, 8.496], [2.329, 6.081, 9.975], [1.552, 10.648, 4.579], [4.933, 9.835, 3.846], [3.548, 10.137, 7.067], [0.087, 6.558, 1.916], [9.982, 6.0, 8.712], [6.907, 3.977, 9.134], [2.514, 8.535, 1.815], [5.91, 7.115, 6.982]]}}, "structure_relaxed_by_dft": {"cubic_cell_side_angstrom": 10.789, "positions_angstrom": {"Ga": [[3.118, 7.741, 4.683], [3.544, 1.896, 3.107], [0.4, 0.218, 7.597], [9.184, 10.565, 4.991], [6.858, 9.285, 1.444], [6.405, 7.005, 4.004], [10.314, 3.985, 6.604], [4.098, 5.224, 4.07], [3.978, 1.87, 8.69], [1.147, 2.731, 8.781], [10.079, 9.522, 2.559], [5.182, 6.921, 10.032]], "O": [[2.974, 8.747, 8.373], [9.112, 5.553, 6.757], [1.007, 1.917, 7.001], [1.155, 4.284, 5.849], [3.744, 7.755, 0.3], [8.402, 3.063, 2.403], [0.587, 2.868, 0.074], [7.956, 3.073, 7.558], [6.824, 0.56, 7.426], [7.525, 0.527, 4.598], [6.146, 8.581, 3.015], [7.363, 0.41, 1.725], [5.805, 8.012, 8.587], [7.619, 5.483, 4.339], [4.549, 0.006, 8.743], [8.563, 4.952, 9.788], [3.609, 3.764, 2.887], [4.154, 1.666, 6.76], [3.327, 4.273, 0.275], [5.419, 2.505, 9.641], [0.981, 6.526, 8.686], [2.99, 9.296, 3.681], [9.513, 0.28, 6.724], [3.867, 4.322, 5.656], [2.696, 6.351, 3.459], [5.087, 0.972, 3.605], [0.498, 4.144, 3.002], [10.103, 8.196, 6.902], [2.504, 10.105, 0.655], [5.496, 10.222, 0.324], [10.59, 0.133, 3.767], [9.148, 8.872, 4.182], [10.232, 6.228, 4.146], [6.166, 5.091, 7.325], [7.99, 2.244, 10.067], [3.957, 6.04, 8.981], [7.213, 7.684, 5.648], [1.142, 5.684, 0.706], [0.376, 9.586, 8.95], [10.448, 10.661, 0.853], [4.985, 9.969, 5.78], [2.311, 1.883, 1.729], [5.463, 5.63, 2.806], [8.732, 8.879, 1.323], [2.458, 1.558, 4.534], [4.787, 6.9, 5.09], [2.892, 3.42, 8.135], [2.274, 1.29, 9.443], [1.608, 10.039, 6.479], [10.586, 3.938, 8.44], [9.218, 3.434, 5.167], [5.788, 2.563, 1.576], [10.378, 1.272, 9.044], [6.556, 7.704, 0.394], [9.245, 7.493, 9.854], [6.134, 5.258, 10.665], [9.026, 5.836, 1.824], [1.931, 7.233, 5.93], [8.009, 10.396, 9.509], [6.359, 2.859, 4.932], [0.657, 8.342, 2.217]], "Sn": [[2.542, 2.837, 6.074], [1.271, 0.87, 0.345], [9.155, 7.271, 5.488], [5.828, 1.021, 5.779], [6.45, 1.244, 0.09], [3.772, 9.51, 10.058], [7.045, 1.858, 3.135], [1.733, 3.928, 1.477], [1.2, 8.134, 7.583], [8.024, 6.401, 0.246], [9.319, 4.498, 3.387], [4.996, 4.375, 1.293], [9.605, 9.41, 10.25], [8.504, 1.272, 8.26], [7.465, 4.258, 6.004]], "Zn": [[9.587, 3.383, 10.299], [1.242, 5.695, 4.604], [4.112, 4.949, 7.496], [6.421, 9.756, 8.408], [2.321, 6.032, 9.99], [1.554, 10.598, 4.553], [4.92, 9.776, 3.836], [3.553, 10.107, 7.047], [0.034, 6.614, 1.941], [9.925, 5.992, 8.632], [6.867, 3.979, 9.073], [2.521, 8.443, 1.822], [5.894, 7.082, 6.927]]}}, "run_times": ["r²SCAN response to a field in our DFT code, 4 runs (96 to 101 atoms): 27 to 30 s each on one H100."]}